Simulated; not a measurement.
{"formula": "Bi2SeCl2", "space_group": "C2/m", "property": "Bader charges", "method": {"name": "r²SCAN+rVV10, with Bader's analysis of the density", "program": "our DFT code", "known_error": "In our tests on over 100 crystals, our DFT code's and VASP's mean charges of an element differed by 0.01 e in the median, and by about 0.3 e at most, in perchlorates, where our DFT code's match a calculation with all the electrons."}, "notes": ["Sites are numbered by element in the order of the structure's list, and are given only where an element's atoms differ by 0.05 e or more.", "A Bader charge is not an oxidation state: in a salt it's usually smaller, and in an alloy it also counts how the atoms share the space.", "Our own script averages the atoms' charges, and gives any maximum of the density on a bond between two like atoms of a non-metal or metalloid to those atoms.", "The values leave out spin–orbit coupling.", "The remaining notes are on the crystal's structure and ground state.", "Without spin–orbit coupling, the gap in r²SCAN+rVV10 of a compound of Pb, Bi or Po can be far wider than the real one, as it is in PbTe and Bi₂Te₃.", "With spin–orbit coupling a gap in r²SCAN+rVV10 is usually too narrow, so it needn't be nearer the real one than the gap without."], "values": {"mean_charges_e": {"Bi": 1.02, "Se": -0.74, "Cl": -0.65}, "charges_of_unlike_sites_e": {"Bi1": 1.48, "Bi2": 0.57}, "mean_basin_volumes_Å3": {"Bi": 27.7, "Se": 29.6, "Cl": 31.5}}, "structure": {"cell": {"a": 17.085, "b": 4.255, "c": 8.63, "beta": 104.65}, "sites": [["Bi", "4i", 0.1264, 0, 0.4564], ["Bi", "4i", 0.3165, 0, 0.0555], ["Se", "4i", 0.2822, 0, 0.3553], ["Cl", "4i", 0.0499, 0, 0.6982], ["Cl", "4i", 0.3958, 0, 0.7817]], "relaxed_in": "r²SCAN+rVV10", "starting_structure": "a calculated one from the Alexandria database"}, "ground_state": {"method": "r²SCAN+rVV10", "program": "our DFT code", "energy_above_hull_meV_per_atom": 47, "magnetic_order": "none"}, "notes_on_the_results": {"notes": ["The basins leave out 2% of the cell, where the density is under 0.001 electrons per bohr³.", "The remaining notes are on the crystal's structure and ground state.", "Spin–orbit coupling takes the ground state's density of states at the Fermi level from 0.00 to 0.02 per eV per atom."]}, "run_times": {"this_property": ["Our DFT code, r²SCAN+rVV10 single point with Bader charges (10 atoms, 135 k-points): 11 s on 16 vCPUs (Intel Xeon)."]}}